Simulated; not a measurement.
{"material": "amorphous Ba₀.₆Si₀.₄O₁.₄ on 4H-SiC", "family": "amorphous insulators on GaN and silicon carbide", "design": {"channel": "4H-SiC", "host": "Ba", "guest": "Si", "share": 0.4, "nitrogen": 0}, "what": "one periodic stack of amorphous Ba₀.₆Si₀.₄O₁.₄ and 4H-SiC(0001), with two interfaces", "formula": "Ba24C120H24O68Si136", "method": "Quenched from the melt with the learned potential PET-MAD, and partly relaxed in r²SCAN with the channel's inner planes held. The barriers use this stack's line-up, HSE06 edges for the channel, and dielectric-dependent PBE0 edges for the vibrating glass. The channel is two mirrored halves, whose backs are capped with hydrogen and face each other across a gap.", "check_against_measurements": {"summary": "Barriers for holes were compared with 18 photoemission values from three groups, mostly of simple oxides on GaN. A change of insulator within one group's values was 0.63 eV off, against 1.03 eV for predicting no change, but among the metal oxides alone it was hardly better than predicting no change. Barriers for electrons failed the same check (1.6 eV off, no better than no change), and oxynitrides, the interface's own dipole and the other properties are unchecked.", "properties": {"barrier for holes": {"bar": "missed, with an error in a change of 0.63 eV, where 0.5 was allowed and predicting no change gives 1.03", "least_change_taken_as_resolved": "0.65 eV"}}, "failed": {"barrier for electrons": "an error in a change of 1.63 eV, against a bar of 0.50 and 1.60 for predicting no change"}}, "known_limit": "Against 12 measured cases on GaN and SiC, ten of this method's conduction edges were within about 0.8 eV, as often high as low. MgO's was about 3 eV too low, and that of an oxide of Al and Ti 1.5 eV too high. So a change in the barrier for electrons between insulators was no better than predicting none.", "caveats": ["By our own rule, a cell is partly crystallised if its cations' strongest Bragg peak is over half a perfect crystal's. Glassy ones have 0.15 to 0.4 of it, and some lie between.", "The hybrid's gaps of these glasses can miss those of real films by about 2 eV either way. Silica's is 9.9 eV against a measured 8.9 (Afanas'ev and Stesmans, 2000), and MgO's barriers on GaN are 2.3 eV for holes and 0.1 for electrons, against a measured 1.2 and 2.8 (Supardan and colleagues, 2019)."], "quench_ps": 13.8, "partly_crystallised": false, "strongest_bragg_peak_of_the_cations": 0.256, "barriers_ev": {"electrons": 0.949, "holes": 2.191}, "r2scan_gap_at_one_k_point_ev": 2.752, "largest_force_left_ev_angstrom": 0.071, "structure_from_learned_potential": {"lattice_angstrom": [[9.228, 5.328, 0.0], [-9.228, 5.328, 0.0], [0.0, 0.0, 49.412]], "sites_fractional": [["Si", 0.9992, 0.5018, 0.5567], ["Si", 0.1648, 0.838, 0.5533], ["Si", 0.9974, 0.0031, 0.5523], ["Si", 0.1681, 0.3379, 0.5575], ["Si", 0.3355, 0.6757, 0.5564], ["Si", 0.3311, 0.1675, 0.5537], ["Si", 0.5018, 0.5029, 0.553], ["Si", 0.6646, 0.8307, 0.5535], ["Si", 0.5019, 0.999, 0.5555], ["Si", 0.6675, 0.3359, 0.5543], ["Si", 0.832, 0.6675, 0.5526], ["Si", 0.8318, 0.1632, 0.5567], ["C", 0.1663, 0.6697, 0.5432], ["C", 0.3354, 0.0021, 0.542], ["C", 0.1669, 0.1709, 0.5417], ["C", 0.3341, 0.5057, 0.5436], ["C", 0.4992, 0.835, 0.5415], ["C", 0.4987, 0.3328, 0.5418], ["C", 0.6667, 0.666, 0.5401], ["C", 0.8311, 0.9999, 0.5413], ["C", 0.6662, 0.1679, 0.5433], ["C", 0.8337, 0.5007, 0.5417], ["C", 0.9978, 0.8347, 0.5409], ["C", 0.9997, 0.3342, 0.5436], ["Si", 0.1667, 0.6668, 0.5042], ["Si", 0.3341, 0.0003, 0.5036], ["Si", 0.1666, 0.1682, 0.5036], ["Si", 0.333, 0.5014, 0.5043], ["Si", 0.4993, 0.8334, 0.5036], ["Si", 0.4996, 0.3329, 0.5034], ["Si", 0.6666, 0.6665, 0.5028], ["Si", 0.833, 0.0005, 0.5035], ["Si", 0.6668, 0.1669, 0.5043], ["Si", 0.8336, 0.4996, 0.5036], ["Si", 0.9993, 0.8332, 0.5029], ["Si", 0.9999, 0.3333, 0.5048], ["C", 0.1667, 0.5, 0.491], ["C", 0.3333, 0.8333, 0.491], ["C", 0.1667, 1.0, 0.491], ["C", 0.3333, 0.3333, 0.491], ["C", 0.5, 0.6667, 0.491], ["C", 0.5, 0.1667, 0.491], ["C", 0.6667, 0.5, 0.491], ["C", 0.8333, 0.8333, 0.491], ["C", 0.6667, 1.0, 0.491], ["C", 0.8333, 0.3333, 0.491], ["C", 0.0, 0.6667, 0.491], ["C", 0.0, 0.1667, 0.491], ["Si", 0.1667, 0.5, 0.4527], ["Si", 0.3333, 0.8333, 0.4527], ["Si", 0.1667, 1.0, 0.4527], ["Si", 0.3333, 0.3333, 0.4527], ["Si", 0.5, 0.6667, 0.4527], ["Si", 0.5, 0.1667, 0.4527], ["Si", 0.6667, 0.5, 0.4527], ["Si", 0.8333, 0.8333, 0.4527], ["Si", 0.6667, 1.0, 0.4527], ["Si", 0.8333, 0.3333, 0.4527], ["Si", 0.0, 0.6667, 0.4527], ["Si", 0.0, 0.1667, 0.4527], ["C", 0.1667, 0.6667, 0.4399], ["C", 0.3333, 0.0, 0.4399], ["C", 0.1667, 0.1667, 0.4399], ["C", 0.3333, 0.5, 0.4399], ["C", 0.5, 0.8333, 0.4399], ["C", 0.5, 0.3333, 0.4399], ["C", 0.6667, 0.6667, 0.4399], ["C", 0.8333, 0.0, 0.4399], ["C", 0.6667, 0.1667, 0.4399], ["C", 0.8333, 0.5, 0.4399], ["C", 0.0, 0.8333, 0.4399], ["C", 0.0, 0.3333, 0.4399], ["Si", 0.1667, 0.6667, 0.4017], ["Si", 0.3333, 0.0, 0.4017], ["Si", 0.1667, 0.1667, 0.4017], ["Si", 0.3333, 0.5, 0.4017], ["Si", 0.5, 0.8333, 0.4017], ["Si", 0.5, 0.3333, 0.4017], ["Si", 0.6667, 0.6667, 0.4017], ["Si", 0.8333, 0.0, 0.4017], ["Si", 0.6667, 0.1667, 0.4017], ["Si", 0.8333, 0.5, 0.4017], ["Si", 0.0, 0.8333, 0.4017], ["Si", 0.0, 0.3333, 0.4017], ["C", 1.0, 0.5, 0.3891], ["C", 0.1667, 0.8333, 0.3891], ["C", 0.0, 0.0, 0.3891], ["C", 0.1667, 0.3333, 0.3891], ["C", 0.3333, 0.6667, 0.3891], ["C", 0.3333, 0.1667, 0.3891], ["C", 0.5, 0.5, 0.3891], ["C", 0.6667, 0.8333, 0.3891], ["C", 0.5, 1.0, 0.3891], ["C", 0.6667, 0.3333, 0.3891], ["C", 0.8333, 0.6667, 0.3891], ["C", 0.8333, 0.1667, 0.3891], ["Si", 1.0, 0.5, 0.3508], ["Si", 0.1667, 0.8333, 0.3508], ["Si", 0.0, 0.0, 0.3508], ["Si", 0.1667, 0.3333, 0.3508], ["Si", 0.3333, 0.6667, 0.3508], ["Si", 0.3333, 0.1667, 0.3508], ["Si", 0.5, 0.5, 0.3508], ["Si", 0.6667, 0.8333, 0.3508], ["Si", 0.5, 1.0, 0.3508], ["Si", 0.6667, 0.3333, 0.3508], ["Si", 0.8333, 0.6667, 0.3508], ["Si", 0.8333, 0.1667, 0.3508], ["C", 0.1667, 0.6667, 0.338], ["C", 0.3333, 0.0, 0.338], ["C", 0.1667, 0.1667, 0.338], ["C", 0.3333, 0.5, 0.338], ["C", 0.5, 0.8333, 0.338], ["C", 0.5, 0.3333, 0.338], ["C", 0.6667, 0.6667, 0.338], ["C", 0.8333, 0.0, 0.338], ["C", 0.6667, 0.1667, 0.338], ["C", 0.8333, 0.5, 0.338], ["C", 0.0, 0.8333, 0.338], ["C", 0.0, 0.3333, 0.338], ["H", 0.1667, 0.6667, 0.3164], ["H", 0.3333, 0.0, 0.3164], ["H", 0.1667, 0.1667, 0.3164], ["H", 0.3333, 0.5, 0.3164], ["H", 0.5, 0.8333, 0.3164], ["H", 0.5, 0.3333, 0.3164], ["H", 0.6667, 0.6667, 0.3164], ["H", 0.8333, 0.0, 0.3164], ["H", 0.6667, 0.1667, 0.3164], ["H", 0.8333, 0.5, 0.3164], ["H", 0.0, 0.8333, 0.3164], ["H", 0.0, 0.3333, 0.3164], ["Si", 0.9962, 0.4996, 0.9993], ["Si", 0.1669, 0.8397, 0.9992], ["Si", 0.0004, 0.0027, 0.0003], ["Si", 0.1676, 0.3352, 0.9984], ["Si", 0.3376, 0.668, 0.9994], ["Si", 0.3291, 0.1654, 0.002], ["Si", 0.499, 0.4999, 0.0014], ["Si", 0.6653, 0.8335, 0.0005], ["Si", 0.4972, 0.0054, 0.9993], ["Si", 0.6687, 0.3357, 0.001], ["Si", 0.8335, 0.6677, 0.001], ["Si", 0.8276, 0.1643, 0.9976], ["C", 0.1674, 0.6687, 0.0099], ["C", 0.3308, 0.0002, 0.0138], ["C", 0.1645, 0.1687, 0.0135], ["C", 0.3334, 0.5014, 0.0131], ["C", 0.4998, 0.8367, 0.0124], ["C", 0.4993, 0.3331, 0.0124], ["C", 0.6666, 0.6672, 0.0132], ["C", 0.8322, 0.0002, 0.0117], ["C", 0.6659, 0.1686, 0.0126], ["C", 0.834, 0.502, 0.0138], ["C", 0.9992, 0.8346, 0.0128], ["C", 0.9976, 0.3333, 0.0112], ["Si", 0.167, 0.6671, 0.0501], ["Si", 0.3327, 0.9996, 0.0513], ["Si", 0.1659, 0.1671, 0.0512], ["Si", 0.3331, 0.5002, 0.051], ["Si", 0.4999, 0.834, 0.0507], ["Si", 0.4998, 0.3331, 0.0512], ["Si", 0.6668, 0.667, 0.0513], ["Si", 0.8332, 0.0004, 0.0506], ["Si", 0.6669, 0.167, 0.0507], ["Si", 0.8338, 0.5, 0.0514], ["Si", 0.0001, 0.8338, 0.051], ["Si", 0.9992, 0.3331, 0.0501], ["C", 0.1667, 0.5, 0.0636], ["C", 0.3333, 0.8333, 0.0636], ["C", 0.1667, 1.0, 0.0636], ["C", 0.3333, 0.3333, 0.0636], ["C", 0.5, 0.6667, 0.0636], ["C", 0.5, 0.1667, 0.0636], ["C", 0.6667, 0.5, 0.0636], ["C", 0.8333, 0.8333, 0.0636], ["C", 0.6667, 1.0, 0.0636], ["C", 0.8333, 0.3333, 0.0636], ["C", 0.0, 0.6667, 0.0636], ["C", 0.0, 0.1667, 0.0636], ["Si", 0.1667, 0.5, 0.1019], ["Si", 0.3333, 0.8333, 0.1019], ["Si", 0.1667, 1.0, 0.1019], ["Si", 0.3333, 0.3333, 0.1019], ["Si", 0.5, 0.6667, 0.1019], ["Si", 0.5, 0.1667, 0.1019], ["Si", 0.6667, 0.5, 0.1019], ["Si", 0.8333, 0.8333, 0.1019], ["Si", 0.6667, 1.0, 0.1019], ["Si", 0.8333, 0.3333, 0.1019], ["Si", 0.0, 0.6667, 0.1019], ["Si", 0.0, 0.1667, 0.1019], ["C", 0.1667, 0.6667, 0.1147], ["C", 0.3333, 0.0, 0.1147], ["C", 0.1667, 0.1667, 0.1147], ["C", 0.3333, 0.5, 0.1147], ["C", 0.5, 0.8333, 0.1147], ["C", 0.5, 0.3333, 0.1147], ["C", 0.6667, 0.6667, 0.1147], ["C", 0.8333, 0.0, 0.1147], ["C", 0.6667, 0.1667, 0.1147], ["C", 0.8333, 0.5, 0.1147], ["C", 0.0, 0.8333, 0.1147], ["C", 0.0, 0.3333, 0.1147], ["Si", 0.1667, 0.6667, 0.1529], ["Si", 0.3333, 0.0, 0.1529], ["Si", 0.1667, 0.1667, 0.1529], ["Si", 0.3333, 0.5, 0.1529], ["Si", 0.5, 0.8333, 0.1529], ["Si", 0.5, 0.3333, 0.1529], ["Si", 0.6667, 0.6667, 0.1529], ["Si", 0.8333, 0.0, 0.1529], ["Si", 0.6667, 0.1667, 0.1529], ["Si", 0.8333, 0.5, 0.1529], ["Si", 0.0, 0.8333, 0.1529], ["Si", 0.0, 0.3333, 0.1529], ["C", 1.0, 0.5, 0.1655], ["C", 0.1667, 0.8333, 0.1655], ["C", 0.0, 0.0, 0.1655], ["C", 0.1667, 0.3333, 0.1655], ["C", 0.3333, 0.6667, 0.1655], ["C", 0.3333, 0.1667, 0.1655], ["C", 0.5, 0.5, 0.1655], ["C", 0.6667, 0.8333, 0.1655], ["C", 0.5, 1.0, 0.1655], ["C", 0.6667, 0.3333, 0.1655], ["C", 0.8333, 0.6667, 0.1655], ["C", 0.8333, 0.1667, 0.1655], ["Si", 1.0, 0.5, 0.2038], ["Si", 0.1667, 0.8333, 0.2038], ["Si", 0.0, 0.0, 0.2038], ["Si", 0.1667, 0.3333, 0.2038], ["Si", 0.3333, 0.6667, 0.2038], ["Si", 0.3333, 0.1667, 0.2038], ["Si", 0.5, 0.5, 0.2038], ["Si", 0.6667, 0.8333, 0.2038], ["Si", 0.5, 1.0, 0.2038], ["Si", 0.6667, 0.3333, 0.2038], ["Si", 0.8333, 0.6667, 0.2038], ["Si", 0.8333, 0.1667, 0.2038], ["C", 0.1667, 0.6667, 0.2166], ["C", 0.3333, 0.0, 0.2166], ["C", 0.1667, 0.1667, 0.2166], ["C", 0.3333, 0.5, 0.2166], ["C", 0.5, 0.8333, 0.2166], ["C", 0.5, 0.3333, 0.2166], ["C", 0.6667, 0.6667, 0.2166], ["C", 0.8333, 0.0, 0.2166], ["C", 0.6667, 0.1667, 0.2166], ["C", 0.8333, 0.5, 0.2166], ["C", 0.0, 0.8333, 0.2166], ["C", 0.0, 0.3333, 0.2166], ["H", 0.1667, 0.6667, 0.2382], ["H", 0.3333, 0.0, 0.2382], ["H", 0.1667, 0.1667, 0.2382], ["H", 0.3333, 0.5, 0.2382], ["H", 0.5, 0.8333, 0.2382], ["H", 0.5, 0.3333, 0.2382], ["H", 0.6667, 0.6667, 0.2382], ["H", 0.8333, 0.0, 0.2382], ["H", 0.6667, 0.1667, 0.2382], ["H", 0.8333, 0.5, 0.2382], ["H", 0.0, 0.8333, 0.2382], ["H", 0.0, 0.3333, 0.2382], ["O", 0.9694, 0.5005, 0.9655], ["Si", 0.43, 0.846, 0.6109], ["O", 0.6477, 0.8077, 0.967], ["O", 0.3031, 0.8263, 0.8909], ["O", 0.5163, 0.2863, 0.7948], ["O", 0.0823, 0.2826, 0.879], ["O", 0.3657, 0.6657, 0.966], ["Ba", 0.2081, 0.0998, 0.8737], ["Ba", 0.7107, 0.7376, 0.7182], ["O", 0.6662, 0.3599, 0.5882], ["Si", 0.1572, 0.7671, 0.8728], ["Si", 0.0599, 0.4974, 0.6815], ["Ba", 0.5293, 0.8487, 0.7696], ["O", 0.0202, 0.0051, 0.967], ["O", 0.4126, 0.0032, 0.8054], ["O", 0.2873, 0.5847, 0.7718], ["O", 0.9417, 0.174, 0.799], ["O", 0.5244, 0.8104, 0.6322], ["O", 0.3094, 0.1493, 0.5877], ["O", 0.8172, 0.6542, 0.5865], ["O", 0.0404, 0.8181, 0.8777], ["Ba", 0.7864, 0.8667, 0.6242], ["O", 0.6968, 0.6486, 0.85], ["Si", 0.8558, 0.2506, 0.8125], ["O", 0.5055, 0.5137, 0.9677], ["O", 0.6045, 0.7795, 0.8151], ["O", 0.1601, 0.555, 0.7084], ["Si", 0.1684, 0.0148, 0.9542], ["Ba", 0.3829, 0.5126, 0.6293], ["O", 0.3594, 0.3045, 0.6615], ["Ba", 0.3733, 0.8057, 0.6817], ["O", 0.5564, 0.7772, 0.8685], ["Si", 0.1567, 0.0112, 0.5989], ["O", 0.8116, 0.1492, 0.9653], ["O", 0.9412, 0.2589, 0.7475], ["O", 0.9595, 0.72, 0.7279], ["O", 0.4023, 0.5364, 0.8405], ["Ba", 0.2618, 0.417, 0.7331], ["Si", 0.5383, 0.1532, 0.7888], ["Ba", 0.9761, 0.3201, 0.6214], ["Ba", 0.3075, 0.5767, 0.8888], ["O", 0.1567, 0.8665, 0.5863], ["O", 0.6532, 0.8107, 0.5852], ["O", 0.978, 0.5989, 0.6807], ["O", 0.3059, 0.212, 0.7115], ["O", 0.533, 0.2226, 0.8822], ["O", 0.0828, 0.5938, 0.868], ["Si", 0.443, 0.3198, 0.6912], ["Si", 0.9577, 0.1403, 0.7655], ["O", 0.8503, 0.2206, 0.8457], ["O", 0.19, 0.0548, 0.9233], ["Ba", 0.7994, 0.8071, 0.8951], ["O", 0.6858, 0.363, 0.9677], ["O", 0.1654, 0.8679, 0.9661], ["O", 0.1323, 0.0005, 0.6305], ["Ba", 0.3141, 0.3222, 0.805], ["Si", 0.8269, 0.5086, 0.9535], ["Ba", 0.4844, 0.1859, 0.6344], ["Si", 0.5076, 0.6565, 0.9548], ["O", 0.5244, 0.0985, 0.758], ["O", 0.6664, 0.525, 0.6308], ["O", 0.1803, 0.3458, 0.5901], ["O", 0.4879, 0.0173, 0.9673], ["Si", 0.9214, 0.1578, 0.8696], ["O", 0.822, 0.1436, 0.5888], ["O", 0.6838, 0.1611, 0.8035], ["Ba", 0.7784, 0.4541, 0.8661], ["O", 0.5248, 0.5, 0.5861], ["O", 0.3121, 0.1526, 0.9689], ["O", 0.8039, 0.1031, 0.8943], ["O", 0.9967, 0.5116, 0.5893], ["O", 0.9299, 0.4191, 0.8064], ["Ba", 0.7089, 0.1655, 0.715], ["O", 0.5224, 0.6629, 0.923], ["O", 0.165, 0.552, 0.6543], ["O", 0.8328, 0.6515, 0.9674], ["Ba", 0.109, 0.0864, 0.6771], ["O", 0.5791, 0.8842, 0.7146], ["Si", 0.2376, 0.9267, 0.8135], ["O", 0.929, 0.0199, 0.8577], ["Ba", 0.5751, 0.9656, 0.9279], ["O", 0.9459, 0.3264, 0.6789], ["O", 0.0113, 0.004, 0.5858], ["Ba", 0.1996, 0.5935, 0.8188], ["O", 0.9053, 0.8056, 0.6803], ["Ba", 0.0262, 0.5507, 0.7564], ["Si", 0.0038, 0.7496, 0.6963], ["O", 0.1935, 0.0476, 0.8195], ["O", 0.3328, 0.885, 0.6306], ["Ba", 0.9971, 0.3008, 0.9319], ["O", 0.2388, 0.8452, 0.8419], ["O", 0.8368, 0.9702, 0.7615], ["O", 0.341, 0.7011, 0.5901], ["O", 0.5098, 0.483, 0.7035], ["Ba", 0.0503, 0.6993, 0.629], ["Ba", 0.8876, 0.8821, 0.8131], ["Ba", 0.491, 0.2953, 0.9283], ["O", 0.5466, 0.2495, 0.6861], ["Ba", 0.5414, 0.0132, 0.8566], ["O", 0.7991, 0.4952, 0.9218], ["Ba", 0.225, 0.0018, 0.7448], ["Si", 0.5653, 0.683, 0.8428], ["O", 0.1241, 0.1701, 0.7635], ["Si", 0.6731, 0.5108, 0.5994], ["O", 0.5007, 0.9853, 0.589], ["O", 0.1422, 0.8089, 0.7909], ["O", 0.1727, 0.8798, 0.6939], ["O", 0.1764, 0.3408, 0.9663]]}, "structure_after_r2scan": {"lattice_angstrom": [[9.228, 5.328, 0.0], [-9.228, 5.328, 0.0], [0.0, 0.0, 49.412]], "sites_fractional": [["Si", 0.9994, 0.4995, 0.5569], ["Si", 0.1649, 0.8348, 0.5533], ["Si", 0.9975, 0.001, 0.5525], ["Si", 0.1687, 0.3349, 0.5571], ["Si", 0.3361, 0.6719, 0.5559], ["Si", 0.3306, 0.1644, 0.5538], ["Si", 0.5022, 0.5012, 0.5529], ["Si", 0.6664, 0.8305, 0.5538], ["Si", 0.5018, 0.9956, 0.5554], ["Si", 0.6672, 0.3339, 0.5542], ["Si", 0.8322, 0.6656, 0.5526], ["Si", 0.8313, 0.1621, 0.5564], ["C", 0.1667, 0.6674, 0.5432], ["C", 0.3355, 0.9997, 0.5422], ["C", 0.1669, 0.1682, 0.5417], ["C", 0.3344, 0.503, 0.5434], ["C", 0.5001, 0.8328, 0.5414], ["C", 0.498, 0.3306, 0.5419], ["C", 0.6671, 0.6652, 0.5403], ["C", 0.8321, 0.9991, 0.5413], ["C", 0.6653, 0.166, 0.5432], ["C", 0.8339, 0.4989, 0.5418], ["C", 0.9981, 0.8328, 0.541], ["C", 0.0002, 0.3327, 0.5436], ["Si", 0.1667, 0.6664, 0.5043], ["Si", 0.3343, 0.9999, 0.5037], ["Si", 0.1666, 0.1676, 0.5036], ["Si", 0.3332, 0.5009, 0.5043], ["Si", 0.4996, 0.8331, 0.5037], ["Si", 0.4994, 0.3323, 0.5035], ["Si", 0.6667, 0.6665, 0.5029], ["Si", 0.8332, 0.0002, 0.5035], ["Si", 0.6664, 0.1665, 0.5042], ["Si", 0.8336, 0.4993, 0.5036], ["Si", 0.9991, 0.8328, 0.5031], ["Si", 0.0, 0.333, 0.5048], ["C", 0.1667, 0.5, 0.491], ["C", 0.3333, 0.8333, 0.491], ["C", 0.1667, 1.0, 0.491], ["C", 0.3333, 0.3333, 0.491], ["C", 0.5, 0.6667, 0.491], ["C", 0.5, 0.1667, 0.491], ["C", 0.6667, 0.5, 0.491], ["C", 0.8333, 0.8333, 0.491], ["C", 0.6667, 1.0, 0.491], ["C", 0.8333, 0.3333, 0.491], ["C", 0.0, 0.6667, 0.491], ["C", 0.0, 0.1667, 0.491], ["Si", 0.1667, 0.5, 0.4527], ["Si", 0.3333, 0.8333, 0.4527], ["Si", 0.1667, 1.0, 0.4527], ["Si", 0.3333, 0.3333, 0.4527], ["Si", 0.5, 0.6667, 0.4527], ["Si", 0.5, 0.1667, 0.4527], ["Si", 0.6667, 0.5, 0.4527], ["Si", 0.8333, 0.8333, 0.4527], ["Si", 0.6667, 1.0, 0.4527], ["Si", 0.8333, 0.3333, 0.4527], ["Si", 0.0, 0.6667, 0.4527], ["Si", 0.0, 0.1667, 0.4527], ["C", 0.1667, 0.6667, 0.4399], ["C", 0.3333, 0.0, 0.4399], ["C", 0.1667, 0.1667, 0.4399], ["C", 0.3333, 0.5, 0.4399], ["C", 0.5, 0.8333, 0.4399], ["C", 0.5, 0.3333, 0.4399], ["C", 0.6667, 0.6667, 0.4399], ["C", 0.8333, 0.0, 0.4399], ["C", 0.6667, 0.1667, 0.4399], ["C", 0.8333, 0.5, 0.4399], ["C", 0.0, 0.8333, 0.4399], ["C", 0.0, 0.3333, 0.4399], ["Si", 0.1667, 0.6667, 0.4017], ["Si", 0.3333, 0.0, 0.4017], ["Si", 0.1667, 0.1667, 0.4017], ["Si", 0.3333, 0.5, 0.4017], ["Si", 0.5, 0.8333, 0.4017], ["Si", 0.5, 0.3333, 0.4017], ["Si", 0.6667, 0.6667, 0.4017], ["Si", 0.8333, 0.0, 0.4017], ["Si", 0.6667, 0.1667, 0.4017], ["Si", 0.8333, 0.5, 0.4017], ["Si", 0.0, 0.8333, 0.4017], ["Si", 0.0, 0.3333, 0.4017], ["C", 1.0, 0.5, 0.3891], ["C", 0.1667, 0.8333, 0.3891], ["C", 0.0, 0.0, 0.3891], ["C", 0.1667, 0.3333, 0.3891], ["C", 0.3333, 0.6667, 0.3891], ["C", 0.3333, 0.1667, 0.3891], ["C", 0.5, 0.5, 0.3891], ["C", 0.6667, 0.8333, 0.3891], ["C", 0.5, 1.0, 0.3891], ["C", 0.6667, 0.3333, 0.3891], ["C", 0.8333, 0.6667, 0.3891], ["C", 0.8333, 0.1667, 0.3891], ["Si", 1.0, 0.5, 0.3508], ["Si", 0.1667, 0.8333, 0.3508], ["Si", 0.0, 0.0, 0.3508], ["Si", 0.1667, 0.3333, 0.3508], ["Si", 0.3333, 0.6667, 0.3508], ["Si", 0.3333, 0.1667, 0.3508], ["Si", 0.5, 0.5, 0.3508], ["Si", 0.6667, 0.8333, 0.3508], ["Si", 0.5, 1.0, 0.3508], ["Si", 0.6667, 0.3333, 0.3508], ["Si", 0.8333, 0.6667, 0.3508], ["Si", 0.8333, 0.1667, 0.3508], ["C", 0.1667, 0.6667, 0.338], ["C", 0.3333, 0.0, 0.338], ["C", 0.1667, 0.1667, 0.338], ["C", 0.3333, 0.5, 0.338], ["C", 0.5, 0.8333, 0.338], ["C", 0.5, 0.3333, 0.338], ["C", 0.6667, 0.6667, 0.338], ["C", 0.8333, 0.0, 0.338], ["C", 0.6667, 0.1667, 0.338], ["C", 0.8333, 0.5, 0.338], ["C", 0.0, 0.8333, 0.338], ["C", 0.0, 0.3333, 0.338], ["H", 0.1667, 0.6667, 0.3164], ["H", 0.3333, 0.0, 0.3164], ["H", 0.1667, 0.1667, 0.3164], ["H", 0.3333, 0.5, 0.3164], ["H", 0.5, 0.8333, 0.3164], ["H", 0.5, 0.3333, 0.3164], ["H", 0.6667, 0.6667, 0.3164], ["H", 0.8333, 0.0, 0.3164], ["H", 0.6667, 0.1667, 0.3164], ["H", 0.8333, 0.5, 0.3164], ["H", 0.0, 0.8333, 0.3164], ["H", 0.0, 0.3333, 0.3164], ["Si", 0.9973, 0.4984, 0.9995], ["Si", 0.1671, 0.838, 0.9993], ["Si", 0.001, 0.0015, 0.0003], ["Si", 0.1682, 0.3345, 0.9986], ["Si", 0.3388, 0.6672, 0.9993], ["Si", 0.3291, 0.1641, 0.0018], ["Si", 0.4994, 0.4986, 0.0016], ["Si", 0.6662, 0.8325, 0.0008], ["Si", 0.498, 0.005, 0.999], ["Si", 0.6693, 0.3347, 0.0012], ["Si", 0.834, 0.6665, 0.0009], ["Si", 0.8281, 0.1631, 0.9978], ["C", 0.1683, 0.6677, 0.0098], ["C", 0.3315, 0.9993, 0.0136], ["C", 0.1651, 0.1679, 0.0134], ["C", 0.3339, 0.5005, 0.0131], ["C", 0.5006, 0.8365, 0.0123], ["C", 0.4995, 0.3318, 0.0123], ["C", 0.6673, 0.6661, 0.0132], ["C", 0.8331, 0.9994, 0.0118], ["C", 0.6665, 0.1677, 0.0126], ["C", 0.8347, 0.5012, 0.0138], ["C", 0.9993, 0.8333, 0.0128], ["C", 0.9982, 0.3323, 0.0112], ["Si", 0.1673, 0.6669, 0.0501], ["Si", 0.3328, 0.9994, 0.0511], ["Si", 0.1659, 0.1669, 0.0511], ["Si", 0.3331, 0.5, 0.0509], ["Si", 0.4999, 0.8341, 0.0506], ["Si", 0.4996, 0.3327, 0.0511], ["Si", 0.667, 0.6668, 0.0513], ["Si", 0.8334, 0.0001, 0.0505], ["Si", 0.6669, 0.1668, 0.0507], ["Si", 0.8338, 0.4999, 0.0514], ["Si", 1.0, 0.8335, 0.0509], ["Si", 0.9992, 0.3328, 0.05], ["C", 0.1667, 0.5, 0.0636], ["C", 0.3333, 0.8333, 0.0636], ["C", 0.1667, 1.0, 0.0636], ["C", 0.3333, 0.3333, 0.0636], ["C", 0.5, 0.6667, 0.0636], ["C", 0.5, 0.1667, 0.0636], ["C", 0.6667, 0.5, 0.0636], ["C", 0.8333, 0.8333, 0.0636], ["C", 0.6667, 1.0, 0.0636], ["C", 0.8333, 0.3333, 0.0636], ["C", 0.0, 0.6667, 0.0636], ["C", 0.0, 0.1667, 0.0636], ["Si", 0.1667, 0.5, 0.1019], ["Si", 0.3333, 0.8333, 0.1019], ["Si", 0.1667, 1.0, 0.1019], ["Si", 0.3333, 0.3333, 0.1019], ["Si", 0.5, 0.6667, 0.1019], ["Si", 0.5, 0.1667, 0.1019], ["Si", 0.6667, 0.5, 0.1019], ["Si", 0.8333, 0.8333, 0.1019], ["Si", 0.6667, 1.0, 0.1019], ["Si", 0.8333, 0.3333, 0.1019], ["Si", 0.0, 0.6667, 0.1019], ["Si", 0.0, 0.1667, 0.1019], ["C", 0.1667, 0.6667, 0.1147], ["C", 0.3333, 0.0, 0.1147], ["C", 0.1667, 0.1667, 0.1147], ["C", 0.3333, 0.5, 0.1147], ["C", 0.5, 0.8333, 0.1147], ["C", 0.5, 0.3333, 0.1147], ["C", 0.6667, 0.6667, 0.1147], ["C", 0.8333, 0.0, 0.1147], ["C", 0.6667, 0.1667, 0.1147], ["C", 0.8333, 0.5, 0.1147], ["C", 0.0, 0.8333, 0.1147], ["C", 0.0, 0.3333, 0.1147], ["Si", 0.1667, 0.6667, 0.1529], ["Si", 0.3333, 0.0, 0.1529], ["Si", 0.1667, 0.1667, 0.1529], ["Si", 0.3333, 0.5, 0.1529], ["Si", 0.5, 0.8333, 0.1529], ["Si", 0.5, 0.3333, 0.1529], ["Si", 0.6667, 0.6667, 0.1529], ["Si", 0.8333, 0.0, 0.1529], ["Si", 0.6667, 0.1667, 0.1529], ["Si", 0.8333, 0.5, 0.1529], ["Si", 0.0, 0.8333, 0.1529], ["Si", 0.0, 0.3333, 0.1529], ["C", 1.0, 0.5, 0.1655], ["C", 0.1667, 0.8333, 0.1655], ["C", 0.0, 0.0, 0.1655], ["C", 0.1667, 0.3333, 0.1655], ["C", 0.3333, 0.6667, 0.1655], ["C", 0.3333, 0.1667, 0.1655], ["C", 0.5, 0.5, 0.1655], ["C", 0.6667, 0.8333, 0.1655], ["C", 0.5, 1.0, 0.1655], ["C", 0.6667, 0.3333, 0.1655], ["C", 0.8333, 0.6667, 0.1655], ["C", 0.8333, 0.1667, 0.1655], ["Si", 1.0, 0.5, 0.2038], ["Si", 0.1667, 0.8333, 0.2038], ["Si", 0.0, 0.0, 0.2038], ["Si", 0.1667, 0.3333, 0.2038], ["Si", 0.3333, 0.6667, 0.2038], ["Si", 0.3333, 0.1667, 0.2038], ["Si", 0.5, 0.5, 0.2038], ["Si", 0.6667, 0.8333, 0.2038], ["Si", 0.5, 1.0, 0.2038], ["Si", 0.6667, 0.3333, 0.2038], ["Si", 0.8333, 0.6667, 0.2038], ["Si", 0.8333, 0.1667, 0.2038], ["C", 0.1667, 0.6667, 0.2166], ["C", 0.3333, 0.0, 0.2166], ["C", 0.1667, 0.1667, 0.2166], ["C", 0.3333, 0.5, 0.2166], ["C", 0.5, 0.8333, 0.2166], ["C", 0.5, 0.3333, 0.2166], ["C", 0.6667, 0.6667, 0.2166], ["C", 0.8333, 0.0, 0.2166], ["C", 0.6667, 0.1667, 0.2166], ["C", 0.8333, 0.5, 0.2166], ["C", 0.0, 0.8333, 0.2166], ["C", 0.0, 0.3333, 0.2166], ["H", 0.1667, 0.6667, 0.2382], ["H", 0.3333, 0.0, 0.2382], ["H", 0.1667, 0.1667, 0.2382], ["H", 0.3333, 0.5, 0.2382], ["H", 0.5, 0.8333, 0.2382], ["H", 0.5, 0.3333, 0.2382], ["H", 0.6667, 0.6667, 0.2382], ["H", 0.8333, 0.0, 0.2382], ["H", 0.6667, 0.1667, 0.2382], ["H", 0.8333, 0.5, 0.2382], ["H", 0.0, 0.8333, 0.2382], ["H", 0.0, 0.3333, 0.2382], ["O", 0.9713, 0.4976, 0.9655], ["Si", 0.4365, 0.8346, 0.6103], ["O", 0.6505, 0.8062, 0.9673], ["O", 0.3209, 0.8095, 0.891], ["O", 0.5242, 0.2552, 0.789], ["O", 0.0966, 0.2632, 0.8801], ["O", 0.37, 0.6652, 0.9659], ["Ba", 0.2228, 0.0775, 0.8731], ["Ba", 0.7215, 0.701, 0.7167], ["O", 0.6658, 0.3566, 0.5883], ["Si", 0.1755, 0.7469, 0.8727], ["Si", 0.0785, 0.4751, 0.6814], ["Ba", 0.5465, 0.8133, 0.7682], ["O", 0.0204, 0.0034, 0.9668], ["O", 0.4381, 0.9849, 0.8066], ["O", 0.3026, 0.5347, 0.7724], ["O", 0.9558, 0.1482, 0.7989], ["O", 0.5286, 0.7966, 0.6321], ["O", 0.3082, 0.1432, 0.5881], ["O", 0.8176, 0.6513, 0.5867], ["O", 0.0574, 0.797, 0.877], ["Ba", 0.7877, 0.8423, 0.6248], ["O", 0.716, 0.6242, 0.8508], ["Si", 0.8776, 0.2325, 0.8126], ["O", 0.507, 0.5113, 0.9678], ["O", 0.6147, 0.7359, 0.8136], ["O", 0.1819, 0.534, 0.7079], ["Si", 0.1672, 0.0099, 0.9542], ["Ba", 0.3803, 0.4893, 0.6293], ["O", 0.3685, 0.278, 0.6617], ["Ba", 0.3891, 0.7884, 0.6807], ["O", 0.5671, 0.7491, 0.8665], ["Si", 0.1556, 0.0035, 0.599], ["O", 0.8123, 0.1471, 0.9654], ["O", 0.9505, 0.2282, 0.7473], ["O", 0.9721, 0.6925, 0.7288], ["O", 0.4195, 0.4984, 0.8414], ["Ba", 0.2705, 0.3797, 0.7313], ["Si", 0.5573, 0.126, 0.7876], ["Ba", 0.9796, 0.3089, 0.6206], ["Ba", 0.3232, 0.5534, 0.8891], ["O", 0.1561, 0.8595, 0.5865], ["O", 0.6599, 0.8163, 0.5856], ["O", 0.9887, 0.5686, 0.6817], ["O", 0.3236, 0.1774, 0.7112], ["O", 0.5502, 0.1976, 0.8845], ["O", 0.1022, 0.5732, 0.8684], ["Si", 0.4565, 0.2872, 0.6905], ["Si", 0.967, 0.1102, 0.7655], ["O", 0.8695, 0.2013, 0.8457], ["O", 0.1887, 0.0441, 0.9229], ["Ba", 0.8122, 0.7912, 0.8957], ["O", 0.6878, 0.3617, 0.9677], ["O", 0.1646, 0.8642, 0.9662], ["O", 0.1311, 0.9875, 0.6306], ["Ba", 0.3283, 0.2987, 0.8025], ["Si", 0.8298, 0.5065, 0.9538], ["Ba", 0.4936, 0.1677, 0.632], ["Si", 0.5117, 0.6552, 0.9551], ["O", 0.5451, 0.0582, 0.7579], ["O", 0.6671, 0.5245, 0.6308], ["O", 0.1826, 0.3405, 0.5898], ["O", 0.4906, 0.019, 0.9669], ["Si", 0.9377, 0.1385, 0.8701], ["O", 0.8188, 0.144, 0.5885], ["O", 0.7061, 0.1534, 0.8037], ["Ba", 0.801, 0.4368, 0.8685], ["O", 0.5271, 0.4992, 0.5861], ["O", 0.3102, 0.1495, 0.9686], ["O", 0.8157, 0.0813, 0.894], ["O", 0.9977, 0.5068, 0.5895], ["O", 0.9609, 0.4015, 0.8063], ["Ba", 0.7241, 0.1391, 0.7141], ["O", 0.5314, 0.6635, 0.9233], ["O", 0.1782, 0.5356, 0.6538], ["O", 0.8345, 0.6493, 0.9673], ["Ba", 0.117, 0.061, 0.6782], ["O", 0.6008, 0.8573, 0.7127], ["Si", 0.2607, 0.901, 0.8129], ["O", 0.9472, 0.0018, 0.858], ["Ba", 0.5798, 0.9593, 0.9287], ["O", 0.9707, 0.302, 0.6791], ["O", 0.0118, 0.0001, 0.5862], ["Ba", 0.229, 0.5729, 0.8194], ["O", 0.9218, 0.7772, 0.6803], ["Ba", 0.0453, 0.5214, 0.7565], ["Si", 0.0179, 0.7211, 0.6971], ["O", 0.207, 0.0159, 0.8172], ["O", 0.3396, 0.8721, 0.6307], ["Ba", 0.9984, 0.2909, 0.9324], ["O", 0.2577, 0.822, 0.8418], ["O", 0.8436, 0.9405, 0.7626], ["O", 0.344, 0.6918, 0.5899], ["O", 0.5236, 0.4481, 0.7039], ["Ba", 0.063, 0.6905, 0.6298], ["Ba", 0.9018, 0.8578, 0.8141], ["Ba", 0.4957, 0.2775, 0.9289], ["O", 0.5605, 0.2188, 0.6839], ["Ba", 0.5613, 0.9928, 0.8574], ["O", 0.8042, 0.492, 0.922], ["Ba", 0.2415, 0.9734, 0.7455], ["Si", 0.5796, 0.6488, 0.8424], ["O", 0.131, 0.1356, 0.7624], ["Si", 0.6739, 0.5075, 0.5993], ["O", 0.5004, 0.9775, 0.5891], ["O", 0.1796, 0.78, 0.7897], ["O", 0.1865, 0.8501, 0.6948], ["O", 0.177, 0.3402, 0.9664]]}, "definitions": "The barrier for holes is the channel's valence edge less the insulator's, and that for electrons is the insulator's conduction edge less the channel's. By our own rule, the glass's valence edge passes over one filled level for every 20 anions, which in oxides usually puts it 0.2 to 0.7 eV under the highest, and with nitrogen can put it further. Its conduction edge passes over up to as many empty levels that are spread over fewer than ten atoms.", "run_times": ["r²SCAN and HSE06 on the channel's crystal (8 atoms): 8 s on 16 vCPUs (Intel Xeon).", "melt, quench and vibrations of the glass with PET-MAD, 6 runs (101 atoms): 2,441 to 2,555 s each on 4 vCPUs (AMD EPYC).", "r²SCAN relaxation of the glass in the DFT code, 6 runs (101 atoms): 226 to 687 s each on 16 vCPUs (AMD EPYC, Intel Xeon).", "levels of the glass in the DFT code, once with HSE06 and twice with dielectric-dependent PBE0, 6 runs (101 atoms): 217 to 261 s each on 16 vCPUs (AMD EPYC).", "melt and quench of the insulator on the channel with PET-MAD, 10 runs (276 atoms): 920 to 2,690 s each on 16 vCPUs (AMD EPYC, Intel Xeon).", "r²SCAN relaxation of the stack in the DFT code, 10 runs (372 atoms): 213 to 1,163 s each on 16 vCPUs (AMD EPYC, Intel Xeon)."]}